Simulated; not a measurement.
{"formula": "SrGe", "space_group": "Pnma", "property": "plasma frequency and Fermi velocity", "method": {"name": "r²SCAN", "program": "The DFT code and BoltzTraP2 26.3.1", "known_error": "In our tests on 28 metals, its plasma frequencies missed the measured ones by 13% in the median and were mostly too high, most of all in the magnets Fe and FeSn, at 1.7 and 2.6 times the measured."}, "notes": ["BoltzTraP2 interpolated the bands from 408 irreducible k-points. The sums over the Fermi surface are at 300 K, without spin–orbit coupling. The plasma frequency is Drude's, unscreened. All electrons are taken to have one mean free path λ, which isn't calculated. Correlations that make electrons heavier are left out."], "values": {"plasma_frequency_eV": 2.15, "rms_fermi_velocity_1e5_m_per_s": 4.74, "resistivity_times_mean_free_path_1e-16_ohm_m2": 52.8, "lowest_plasma_frequency_eV": 1.66, "highest_plasma_frequency_eV": 2.54, "resistivity_times_mean_free_path_along_best_axis_1e-16_ohm_m2": 39.0, "resistivity_times_mean_free_path_along_worst_axis_1e-16_ohm_m2": 82.0}, "structure": {"cell": {"a": 8.951, "b": 4.164, "c": 6.148}, "sites": [["Sr", "4c", 0.1816, 0.25, 0.1134], ["Ge", "4c", 0.0368, 0.25, 0.6172]], "relaxed_in": "r²SCAN", "starting_structure": "a calculated one from the Alexandria database"}, "ground_state": {"method": "r²SCAN", "program": "dft", "energy_above_hull_meV_per_atom": 15, "magnetic_order": "none"}, "notes_on_the_results": {"notes": ["The plasma frequency is 2.54 eV along b, 2.14 along a and 1.66 along c, with a root mean square of 2.15. On their own k-mesh, these sums have 0.22 states per eV and atom at the Fermi level.", "The resistivity times λ is 39.0 × 10⁻¹⁶ Ω m² along b, 52.8 along a and 82.0 along c, with a harmonic mean of 52.8.", "The remaining notes are on the crystal's structure and ground state.", "The crystal lies 15 meV per atom above another structure of this formula, a measured one (COD 2311053) in space group Cmcm."]}, "run_times": {"this_property": ["r²SCAN single point with band energies (8 atoms, 210 k-points, bands at 69 k-points): 23 s on 4 vCPUs (AMD EPYC).", "r²SCAN single point with band energies, 4 runs (8 atoms, 210 k-points): from 9 s (bands at 162 k-points) to 13 s (bands at 320 k-points) on 16 vCPUs (AMD EPYC), summing to 46 s.", "BoltzTraP2, band interpolation and Boltzmann transport, 3 runs (8 atoms, 6 bands): from 3 s (69 irreducible k-points) to 4 s (408 irreducible k-points) on 4 vCPUs (AMD EPYC), summing to 10 s.", "Together these used 14 vCPU-minutes."]}}